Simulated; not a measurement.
{"material": "amorphous Sn₇₆Mg₁₉Ga₅ oxide", "nominal_atomic_percent": {"Ga": 1.8, "Mg": 6.82, "O": 64.09, "Sn": 27.29}, "how_its_cells_were_made": "The learned potential PET-MAD-S 1.6 cooled 6 melts of about 102 atoms (starting temperature 3300 to 3700 K) at 73 to 240 K/ps, with its pressure corrected to DFT's, to 45% of their starting temperature, and then to 300 K in a few ps. VASP, in r²SCAN+rVV10 without spin, then relaxed each glass's atoms and volume at 0 K. Springs kept the hot anions from pairing. So fast a quench leaves more disorder than a real glass has, and the composition may really crystallise or unmix.", "cell": "Number 6 of 6. One cell's values scatter about the glass's.", "atoms_in_the_cell": {"Ga": 2, "Mg": 7, "O": 66, "Sn": 28}, "structure": {"method": "A learned potential's quench, last relaxed in r²SCAN+rVV10 by our DFT code.", "cubic_cell_side_angstrom": 10.923, "positions_angstrom": {"Ga": [[6.35, 1.85, 8.6], [6.6, 5.98, 2.2]], "Mg": [[4.0, 1.24, 0.17], [0.26, 5.56, 9.65], [1.46, 9.33, 6.93], [10.49, 0.73, 4.51], [7.88, 10.67, 6.57], [3.81, 7.07, 3.43], [9.54, 5.32, 4.41]], "O": [[4.9, 2.59, 1.24], [8.0, 0.71, 8.37], [9.89, 7.89, 3.05], [10.29, 4.11, 3.05], [9.89, 5.56, 0.34], [9.11, 4.01, 5.98], [8.46, 5.78, 2.67], [2.02, 4.6, 10.19], [5.96, 0.14, 6.14], [6.74, 7.58, 3.32], [3.08, 0.42, 1.79], [6.64, 3.01, 7.18], [8.56, 2.13, 2.39], [9.85, 8.3, 10.44], [3.03, 2.68, 3.83], [5.08, 5.46, 3.2], [1.43, 7.12, 10.21], [6.63, 10.8, 3.28], [7.07, 4.21, 1.41], [8.95, 0.4, 10.77], [10.78, 1.64, 8.29], [8.77, 6.72, 5.57], [0.04, 8.55, 5.78], [9.49, 3.82, 8.55], [0.57, 2.23, 5.29], [2.42, 7.61, 7.05], [4.84, 2.96, 9.42], [1.58, 4.06, 7.42], [8.9, 9.26, 7.63], [5.06, 0.56, 8.8], [6.31, 7.27, 7.41], [7.16, 6.69, 0.46], [4.92, 7.89, 5.32], [3.75, 5.58, 8.53], [10.08, 2.7, 0.33], [3.79, 5.37, 5.88], [0.45, 9.65, 8.76], [2.02, 7.12, 4.33], [8.67, 1.0, 5.27], [2.79, 9.72, 10.26], [1.4, 8.94, 1.81], [7.49, 9.16, 5.15], [8.14, 8.99, 1.28], [4.58, 5.1, 0.56], [2.57, 1.86, 9.76], [0.19, 6.22, 7.6], [1.18, 10.37, 4.42], [3.91, 2.56, 6.93], [0.68, 1.64, 2.79], [2.24, 4.74, 2.45], [0.56, 0.07, 0.14], [4.77, 7.53, 9.6], [6.92, 9.01, 9.55], [2.19, 0.2, 7.35], [5.05, 10.34, 0.41], [3.63, 7.41, 1.26], [6.61, 5.19, 5.86], [3.76, 0.14, 4.97], [6.64, 5.0, 9.16], [5.84, 2.83, 4.24], [4.11, 9.08, 3.23], [7.3, 2.51, 10.08], [8.58, 6.47, 8.38], [0.55, 4.89, 5.12], [4.29, 9.34, 7.63], [9.69, 10.62, 3.0]], "Sn": [[7.39, 1.65, 3.93], [0.73, 8.51, 3.76], [4.9, 9.58, 9.53], [3.5, 9.4, 1.37], [8.15, 9.28, 3.19], [5.14, 3.78, 5.88], [6.83, 7.16, 5.35], [3.04, 3.61, 8.75], [8.73, 9.81, 9.54], [9.07, 7.21, 1.16], [1.33, 0.51, 9.15], [9.76, 7.56, 7.07], [7.89, 4.66, 7.49], [5.96, 3.85, 10.76], [9.08, 4.06, 1.53], [6.82, 6.97, 9.41], [5.36, 9.83, 4.59], [4.32, 7.24, 7.32], [10.15, 0.93, 1.47], [4.11, 0.49, 6.95], [1.78, 5.94, 6.21], [1.14, 3.56, 3.66], [10.77, 3.26, 6.83], [9.18, 2.05, 9.52], [0.88, 8.94, 10.69], [2.45, 0.75, 3.58], [4.04, 3.95, 2.35], [3.23, 6.26, 10.53]]}}, "density": {"method": "The volume that VASP's r²SCAN+rVV10 gave after the learned potential's quench.", "known_error": "It was 4% from the measured density (root mean square) in 45 oxide glasses and dense films.", "g_per_cm3": 5.98}, "thermal_conductivity": {"method": "Calculated by the harmonic theory of Allen and Feldman, in r²SCAN+rVV10 without spin, by our plane-wave PAW DFT code. That relaxed the cell's atoms again at its volume, to 0.003 eV/Å, and found its force constants by perturbation theory, at 500 eV and Γ. They were interpolated to 4×4×4 wavevectors, with the long-ranged forces of the Born charges. A mode's diffusivity sums its couplings to the others by the heat flux, and we gave that sum's delta function a Gaussian's standard deviation of 1.1 meV, which is four spacings of the lower half of the modes. The modes have Bose–Einstein statistics, and the structure is frozen at every temperature. Anharmonicity, the long free paths of sound waves, any electrons' heat and a film's interfaces are left out.", "known_error": "It usually reads low, and it failed its check on films. For about 55 bulk oxide glasses at room temperature, it gave a median 0.8 of the measured value, and 0.65 to 1.1 for eight in ten. About a quarter of those were measured as diffusivities, which we multiplied by our own heat capacities. For 19 oxide and nitride films the median was 0.8 too, but that range was 0.5 to 1.6, and it predicted the changes between one laboratory's films no better than assuming none. In–Zn and In–Ga–Zn oxides read 0.45 to 0.75, and no oxide of Hf or Zr could be checked. Other temperatures are nearly unchecked, and the cold values can be much lower still, as Si₃N₄'s was at 100 K.", "at_300_k_w_per_m_k": 0.849, "along_x_y_and_z_at_300_k_w_per_m_k": [0.862, 0.88, 0.805], "by_temperature_w_per_m_k": {"100 K": 0.441, "150 K": 0.601, "200 K": 0.714, "250 K": 0.793, "300 K": 0.849, "400 K": 0.917, "500 K": 0.955, "600 K": 0.977}}, "dielectric_response": {"method": "Perturbation theory in r²SCAN+rVV10 by our DFT code, on a shifted 2×2×2 mesh, with the ions' part from the harmonic modes at Γ. One soft mode can dominate that part in a cell.", "known_error": "These weren't themselves checked against measurements. In 356 oxide cells both constants were a median 2% above those of a method in VASP, whose static constant erred by about 25% against measured oxides. That one was 1.6 to 1.8 times too high for five of nine films with much La or Zr, and only 0.4 to 0.6 of the four highest measured constants, those of Nb₂O₅, SrTa₂O₆, LaLuO₃ and a bismuth borate.", "electronic_dielectric_constant": 4.01, "static_dielectric_constant": 13.4, "mean_born_charges_e": {"Ga": 3.11, "Mg": 2.17, "O": -2.03, "Sn": 4.03}}, "notes_on_the_results": {"remarks": ["1 of the 6 melts showed Bragg peaks at first, and ended amorphous only when cooled again, faster."]}, "run_times": ["r²SCAN+rVV10 relaxation, perturbation theory with a field and Allen–Feldman sums in our DFT code (103 atoms): 739 s on 16 vCPUs (Intel Xeon)."]}